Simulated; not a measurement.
{"formula": "La2Cu2O5", "space_group": "P4_2/m", "property": "relaxed structure and formation energy", "method": {"name": "r²SCAN", "program": "dft", "known_error": "On oxides and halides in our tests, it missed measured formation enthalpies by 0.07 eV per atom and volumes by 1% on average. Its competing phases and elements may have used any of our builds. Put on one zero, their energies agreed within 0.13 meV per atom in nine of ten, but about one magnetic run in fifty ended in another state."}, "notes": ["A learned potential took the relaxation's first steps, and DFT finished it. No distortion of lower symmetry was looked for, except any that an order of spins or orbitals brings, so the crystal may be unstable against one.", "The hull is built from a list of measured and predicted phases of these elements, in the same method. Most of those were relaxed by a learned potential and then loosely by DFT, which in a few left the potential's cell as it was.", "In our tests the cohesive energies of 22 transition metals missed by 0.4 eV per atom on average, and a compound carries its elements' errors in proportion.", "A label such as O1 counts that element's sites, in the structure's order.", "The formation energy is relative to double hcp La, fcc Cu and O₂ molecules.", "The relaxed crystal is itself among the listed phases, one from the Materials Project.", "Its gap is called direct or indirect in the zone of the magnetic cell, which is twice as large as the crystal's primitive cell and folds its bands.", "r²SCAN can choose the wrong magnetic order, or give one to a crystal that really has none."], "caution": "Some of these results are doubtful; see the notes after them.", "structure": {"cell": {"a": 6.639, "c": 5.548}, "sites": [["La", "4j", 0.1085, 0.268, 0], ["Cu", "4j", 0.4133, 0.6815, 0], ["O", "2e", 0, 0, 0.25], ["O", "8k", 0.2154, 0.5935, 0.2423]], "relaxed_in": "r²SCAN", "before_relaxation": {"source": "a calculated one from the Alexandria database", "space_group": "P4_2/m", "cell": {"a": 6.658, "c": 5.599}, "sites": [["La", "4j", 0.1113, 0.2661, 0], ["Cu", "4j", 0.4112, 0.686, 0], ["O", "2e", 0, 0, 0.25], ["O", "8k", 0.213, 0.5929, 0.2409]]}}, "values": {"formation_energy_eV_per_atom": -2.382, "energy_above_hull_meV_per_atom": 25, "cohesive_energy_eV_per_atom": 5.7, "band_gap_eV": 1.02, "gap_is_direct": true, "least_direct_gap_eV": 1.02, "density_g_per_cm3": 6.59, "volume_Å3_per_atom": 13.58, "magnetic_order": "antiferromagnetic", "kind_of_order_is_decided_in_this_method": true, "net_moment_μB_per_formula_unit": 0.0, "dimensions_of_bonding": 3, "is_polar": false, "nearest_neighbours_Å": {"Cu–O": 1.97, "La–O": 2.37}, "neighbours": {"La": "8 O at 2.37 to 2.70 Å [LaO₈ cube]", "Cu": "4 O (2 at 1.97 and 2 at 1.99 Å) and 1 Cu at 2.67 Å [CuO₄ square]", "O1": "4 La at 2.37 Å", "O2": "2 Cu at 1.97 and 1.99 Å (116° apart) and 3 La (1 at 2.47, 1 at 2.64 and 1 at 2.70 Å)"}, "shortest_distances_of_other_pairs_Å": {"La–Cu": 3.19, "La–La": 3.4}, "lowest_mixture_of_other_formulas": [{"formula": "La2CuO4", "space_group": "I4/mmm", "share_of_atoms": 0.778, "formation_energy_eV_per_atom": -2.874, "structure_is_from": "the Materials Project"}, {"formula": "CuO", "space_group": "C2/c", "share_of_atoms": 0.222, "formation_energy_eV_per_atom": -0.771, "structure_is_from": "the Materials Project"}], "energy_above_that_mixture_meV_per_atom": 25}, "measured": ["Measured on La2Cu2O5 (Pbam): volume 12.53 Å³/atom (diffraction).", "Measured on La2Cu2O5 (Pbam): volume 12.52 Å³/atom (296 K, diffraction)."], "notes_on_the_results": {"notes": ["Through its 8 O, La shares a face with 1 La, edges with 5 La and 5 Cu, and corners with 4 La and 2 Cu. Through its 4 O, Cu shares edges with 5 La, and corners with 2 La and 4 Cu (Cu–O–Cu 116°).", "Another structure of this formula, a measured one (COD 2005541) in space group Pbam, lies 10 meV per atom below the crystal. That structure has a formation energy of −2.392 eV per atom and 12.4 Å³ per atom, and is listed with 18 atoms in its primitive cell. On its own mesh of k-points, that structure's gap is 0.7 eV in r²SCAN (a full calculation may find another magnetic order, and a gap that differs by about 1 eV).", "Without a U, the gap in r²SCAN of a compound with moments on an open d shell can be several times too narrow."]}, "run_times": {"relaxation_and_ground_state": ["The learned potential PET-MAD, first guess at the structure, which DFT may not use (18 atoms): 10 s on 4 vCPUs (Intel Xeon).", "r²SCAN single point, 5 runs (18 atoms): from 9 s (72 k-points, light settings) to 19 s (96 k-points, spin-polarised, light settings) on 4 vCPUs (AMD EPYC), summing to 77 s.", "r²SCAN single point, 13 runs (spin-polarised): from 10 s (18 atoms, 72 k-points, light settings) to 44 s (36 atoms, 96 k-points) on 16 vCPUs, summing to 3.5 min.", "r²SCAN relaxation, 2 runs (spin-polarised): 19 s (18 atoms, 72 k-points, 6 steps) and 22 s (36 atoms, 3×3×3 k-mesh, 5 steps) on 16 vCPUs (AMD EPYC).", "r²SCAN single point with band energies, 2 runs (36 atoms, 96 k-points, spin-polarised): 45 s (bands at 13 k-points) and 1.7 min (bands at 44 k-points) on 16 vCPUs (AMD EPYC).", "Together these used 1.9 vCPU-hours."]}}